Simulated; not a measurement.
{"material": "amorphous SiO₂/largely crystalline HfO₂ with an oxide layer of 75% Nd and 25% Sm", "family": "dipole layers between amorphous silica and largely crystalline hafnia", "design": {"dopant": "Sm", "codopant": "Nd", "share": 75}, "added_cations_1e14_per_cm2": {"Nd": 5.44, "Sm": 1.81}, "method": "Learned potentials made this structure. NEP89 quenched the two films, and PET-MAD relaxed them, and then, with every mass set to 25 u, melted the middle of the stack at 5000 K, held it at 3200 K for 4.5 ps, cooled it to 1400 K in 9 ps and then to 100 K, and relaxed it. r²SCAN in our DFT code at 500 eV (PAW, Γ point, dipole correction) then relaxed it for up to 12 steps, towards 0.12 eV/Å. Atoms tagged 0 stayed where the potentials put them, and those tagged 2 moved as one body. The undoped stacks' and crystalline oxides' values were calculated beforehand in our DFT code, with the same PAW files. A threshold shift is the vacuum step of a blank, which is the same stack with a layer of HfO₂, less this stack's. The learned potential is poor for open 4f shells, so it melted La in place of Nd, and only the DFT relaxation tells the two apart. There Nd is trivalent, with its 4f electrons held in the core, so their levels are left out of the gap. The learned potential is poor for open 4f shells, so it melted Y in place of Sm, and only the DFT relaxation tells the two apart. There Sm is trivalent, with its 4f electrons held in the core, so their levels are left out of the gap.", "check_against_measurements": "This method missed its check: for six elements, differences between mean shifts were 0.32 V off, where 0.25 was allowed and predicting no change gives 0.44. That supports a large change's direction, and not its size. The other quantities are unchecked. No measured shift was compared for Nd. No measured shift was compared for Sm.", "limits": "There is no silicon channel, gate metal or fixed charge, and the layer was put at the interface by hand. The potentials have no explicit long-range electrostatics. PET-MAD's energies favour large dipoles more than r²SCAN's do, so it probably exaggerates differences between layers. The slab's free faces can set its gap. The melt's height is fixed by an assumed volume for each oxide, which the added thickness mostly repeats.", "note": "This is one small glass. Its step scatters from glass to glass by 0.6 to 1.2 V, depending on the layer, so only the mean of many is a prediction. A state's shares are as our DFT code divides it among the atoms, and another division would give other shares.", "caution": "Some of these results are doubtful; see the notes after them.", "zero_of_the_shifts": "The blank only adds HfO₂ to HfO₂, which should shift nothing, yet its vacuum step lies 0.26 ± 0.05 V from that of the stack with no layer, for an unknown cause. So the zero of these shifts is unsure by about that much, and those from the blank were mostly more negative than the measured ones.", "threshold_shift_of_all_cells_V": {"mean": -0.48, "standard_error": 0.07, "cells": 128, "mean_from_the_stack_with_no_layer": -0.215}, "r2SCAN": {"vacuum_step_hafnia_less_silica_eV": -0.413, "slab_gap_eV": 4.096, "highest_filled_state_shares": {"O": 0.95, "Si": 0.0, "Hf": 0.04, "Nd": 0.0, "Sm": 0.01}, "lowest_empty_state_shares": {"O": 0.56, "Si": 0.08, "Hf": 0.09, "Nd": 0.25, "Sm": 0.01}, "threshold_shift_V": -1.209, "largest_force_left_eV_per_angstrom": 0.236, "dopants": {"Nd": {"effective_coordination_number": 5.1, "oxygen_bond_angstrom": 2.367, "share_of_its_oxygens_on_Si": 0.57, "share_of_its_oxygens_on_Hf": 0.52}, "Sm": {"effective_coordination_number": 5.31, "oxygen_bond_angstrom": 2.341, "share_of_its_oxygens_on_Si": 0.42, "share_of_its_oxygens_on_Hf": 0.5}}, "Si_O_Si_bridges": 40, "oxygens_on_one_Si": 16, "O_O_bonds": 0}, "structure_from_the_learned_potentials": {"cell_angstrom": [10.5, 10.5, 29.0], "elements": "O Si O Si O O O Si Si Si Si O O O O O O O Si O O O O O O O O Si Si O O O Si Si Si Si O O O O O Si O Si Si O O Si O O O Si Si Si O O Si O O O O O O O O O O Si Si O O Si O O O O Hf O Hf O Hf O O O O O O O Hf O O O O Hf O Hf Hf Hf Hf Hf O O O O O O O O Hf Hf O O O O O O O O Hf Hf O O Hf O Hf O O Hf O Hf O Hf O O Hf O Hf O Hf Hf O Hf O O O O Nd Nd O Nd Nd Nd O Sm O O O O O Sm O O O Nd", "tags": "11100011011101111000110011011101001011001111000111100000000100000100000112211211111112122112122122112222121111211122211212222222211211212212112211111111111111111111", "positions_angstrom": [[1.084, 4.586, 14.116], [4.015, 2.762, 11.718], [7.214, 2.413, 10.119], [8.991, 2.382, 6.337], [5.299, 9.043, 7.236], [9.316, 6.219, 5.251], [6.184, 10.338, 15.701], [5.546, 1.172, 16.374], [4.609, 7.704, 7.819], [0.831, 5.323, 10.113], [9.451, 1.92, 16.161], [1.428, 0.116, 10.204], [9.418, 9.768, 7.599], [3.513, 9.839, 12.642], [7.312, 5.138, 9.902], [1.796, 6.67, 10.19], [3.975, 5.387, 9.696], [3.86, 3.095, 8.125], [1.38, 1.75, 6.696], [6.755, 5.609, 5.244], [5.214, 3.718, 11.124], [4.323, 7.827, 9.414], [10.026, 8.776, 5.25], [5.055, 3.831, 5.985], [9.502, 0.648, 15.154], [9.121, 0.758, 9.764], [8.08, 2.36, 7.691], [3.446, 6.806, 10.335], [1.18, 3.737, 12.731], [2.795, 3.65, 12.382], [10.437, 7.407, 7.449], [1.824, 6.028, 16.459], [5.292, 5.45, 5.917], [2.692, 6.386, 6.268], [2.635, 0.918, 9.437], [8.342, 5.941, 8.877], [8.733, 6.02, 14.475], [9.863, 5.703, 9.539], [0.071, 2.704, 6.61], [8.96, 0.892, 5.633], [1.722, 4.147, 9.451], [3.317, 8.273, 13.041], [0.518, 4.837, 11.644], [10.336, 10.331, 10.491], [9.948, 10.167, 6.1], [8.339, 5.241, 7.436], [8.464, 3.611, 5.418], [7.779, 1.388, 8.985], [10.044, 10.302, 12.064], [3.76, 7.19, 11.864], [6.296, 2.629, 16.206], [4.161, 2.634, 6.602], [5.199, 0.071, 7.751], [8.218, 5.172, 5.817], [0.951, 0.298, 6.098], [2.693, 2.35, 5.931], [10.4, 7.28, 5.818], [2.547, 5.174, 7.361], [3.906, 0.121, 8.73], [10.161, 8.795, 9.897], [8.208, 7.57, 8.718], [5.4, 6.366, 7.284], [3.919, 6.022, 5.234], [6.625, 0.3, 8.459], [1.715, 1.569, 8.26], [3.324, 1.9, 10.524], [4.995, 1.237, 6.625], [9.597, 8.398, 8.449], [3.162, 4.442, 8.689], [3.12, 7.67, 7.162], [1.366, 6.71, 5.416], [6.831, 3.836, 10.867], [9.704, 8.532, 14.403], [1.906, 9.779, 23.762], [1.907, 6.281, 23.766], [0.364, 4.641, 18.293], [1.796, 9.811, 17.904], [1.904, 2.778, 23.762], [6.766, 2.966, 18.287], [0.155, 6.319, 20.111], [4.164, 0.933, 19.626], [0.448, 0.685, 18.705], [4.649, 1.908, 12.909], [5.405, 7.8, 17.958], [2.913, 2.699, 20.055], [4.311, 4.531, 21.752], [5.491, 6.311, 20.087], [9.56, 4.536, 21.751], [3.057, 8.03, 23.338], [8.703, 9.8, 19.817], [8.113, 6.23, 19.87], [9.564, 8.029, 21.753], [0.423, 8.257, 18.446], [3.053, 1.029, 23.335], [6.832, 1.032, 21.949], [1.526, 6.482, 18.407], [0.471, 9.779, 22.233], [5.722, 6.28, 22.237], [4.257, 8.092, 19.59], [9.256, 7.922, 19.565], [9.557, 1.035, 21.75], [1.586, 4.531, 21.948], [9.597, 9.783, 23.701], [9.595, 2.783, 23.702], [8.097, 2.861, 19.825], [9.599, 6.281, 23.708], [8.299, 7.667, 17.77], [5.551, 1.147, 18.011], [5.004, 0.14, 13.795], [9.337, 4.581, 19.647], [6.836, 4.532, 21.946], [5.533, 4.587, 18.14], [2.939, 3.967, 17.865], [4.428, 5.018, 15.074], [4.307, 1.03, 21.752], [7.158, 6.28, 23.765], [4.348, 9.782, 23.71], [2.928, 9.759, 19.713], [4.076, 4.414, 19.609], [8.303, 1.031, 23.334], [5.407, 9.777, 20.133], [4.348, 6.278, 23.706], [8.307, 8.03, 23.336], [1.591, 8.03, 21.946], [3.053, 4.528, 23.336], [7.155, 2.783, 23.763], [6.838, 8.029, 21.948], [5.718, 2.782, 22.236], [7.157, 9.779, 23.763], [9.241, 1.155, 19.588], [6.465, 6.496, 16.095], [5.719, 9.78, 22.237], [0.124, 2.812, 20.098], [8.107, 4.583, 17.836], [0.468, 2.781, 22.233], [5.474, 2.77, 20.006], [8.305, 4.531, 23.336], [1.582, 1.03, 21.946], [1.52, 2.619, 18.562], [0.47, 6.282, 22.236], [0.444, 2.546, 16.57], [6.742, 6.307, 18.293], [4.313, 8.036, 21.755], [4.345, 2.78, 23.705], [2.927, 8.011, 17.867], [8.58, 1.664, 17.563], [10.183, 6.925, 13.007], [8.557, 1.6, 12.951], [8.785, 3.096, 15.202], [7.798, 8.485, 15.692], [2.998, 3.503, 15.539], [6.754, 4.617, 14.762], [1.751, 9.882, 15.976], [4.123, 6.982, 16.141], [0.414, 2.348, 12.795], [1.738, 8.047, 13.359], [2.855, 1.143, 17.978], [4.352, 8.21, 14.32], [2.998, 6.184, 19.692], [0.737, 10.043, 14.165], [6.806, 0.113, 13.094], [7.54, 3.834, 12.318], [4.212, 1.292, 15.438], [10.16, 4.949, 16.02]]}, "structure_after_r2SCAN": {"cell_angstrom": [10.5, 10.5, 29.0], "elements": "O Si O Si O O O Si Si Si Si O O O O O O O Si O O O O O O O O Si Si O O O Si Si Si Si O O O O O Si O Si Si O O Si O O O Si Si Si O O Si O O O O O O O O O O Si Si O O Si O O O O Hf O Hf O Hf O O O O O O O Hf O O O O Hf O Hf Hf Hf Hf Hf O O O O O O O O Hf Hf O O O O O O O O Hf Hf O O Hf O Hf O O Hf O Hf O Hf O O Hf O Hf O Hf Hf O Hf O O O O Nd Nd O Nd Nd Nd O Sm O O O O O Sm O O O Nd", "tags": "11100011011101111000110011011101001011001111000111100000000100000100000112211211111112122112122122112222121111211122211212222222211211212212112211111111111111111111", "positions_angstrom": [[1.463, 4.669, 14.018], [4.03, 2.828, 11.63], [7.371, 2.425, 10.138], [8.991, 2.382, 6.337], [5.299, 9.043, 7.236], [9.316, 6.219, 5.251], [6.794, 10.488, 15.361], [6.108, 1.257, 16.094], [4.609, 7.704, 7.819], [0.82, 5.313, 10.146], [9.803, 2.091, 15.875], [1.463, 0.097, 10.192], [9.418, 9.768, 7.599], [4.03, 9.934, 12.143], [7.309, 5.142, 9.873], [1.853, 6.62, 10.367], [4.026, 5.357, 9.668], [3.86, 3.095, 8.125], [1.38, 1.75, 6.696], [6.755, 5.609, 5.244], [5.314, 3.636, 11.055], [4.308, 7.812, 9.4], [10.026, 8.776, 5.25], [5.055, 3.831, 5.985], [9.776, 0.798, 14.912], [9.198, 0.781, 9.574], [8.08, 2.36, 7.691], [3.525, 6.752, 10.353], [1.401, 3.796, 12.658], [2.908, 3.938, 12.037], [10.437, 7.407, 7.449], [1.774, 6.55, 16.063], [5.292, 5.45, 5.917], [2.692, 6.386, 6.268], [2.65, 0.916, 9.429], [8.342, 5.941, 8.877], [9.159, 6.219, 14.436], [9.884, 5.715, 9.518], [0.071, 2.704, 6.61], [8.96, 0.892, 5.633], [1.71, 4.173, 9.431], [3.794, 8.469, 12.767], [0.455, 4.772, 11.654], [10.34, 10.39, 10.388], [9.948, 10.167, 6.1], [8.339, 5.241, 7.436], [8.464, 3.611, 5.418], [7.797, 1.384, 8.965], [10.0, 10.589, 11.916], [4.043, 7.134, 11.822], [6.667, 2.798, 15.867], [4.161, 2.634, 6.602], [5.199, 0.071, 7.751], [8.218, 5.172, 5.817], [0.951, 0.298, 6.098], [2.693, 2.35, 5.931], [10.4, 7.28, 5.818], [2.547, 5.174, 7.361], [3.906, 0.121, 8.73], [10.184, 8.824, 9.878], [8.208, 7.57, 8.718], [5.4, 6.366, 7.284], [3.919, 6.022, 5.234], [6.625, 0.3, 8.459], [1.715, 1.569, 8.26], [3.334, 1.926, 10.48], [4.995, 1.237, 6.625], [9.597, 8.398, 8.449], [3.162, 4.442, 8.689], [3.12, 7.67, 7.162], [1.366, 6.71, 5.416], [6.91, 3.835, 10.842], [10.132, 8.741, 14.004], [2.289, 10.068, 23.401], [2.29, 6.571, 23.405], [0.796, 4.891, 18.038], [2.188, 10.14, 17.561], [2.288, 3.068, 23.401], [7.152, 3.213, 17.964], [0.51, 6.636, 19.742], [4.586, 1.208, 19.272], [0.858, 0.991, 18.414], [4.358, 2.045, 12.98], [5.766, 8.05, 17.617], [3.293, 3.043, 19.708], [4.694, 4.821, 21.392], [5.855, 6.573, 19.723], [9.944, 4.826, 21.39], [3.44, 8.319, 22.977], [9.056, 10.097, 19.492], [8.475, 6.501, 19.532], [9.948, 8.318, 21.392], [0.794, 8.655, 18.192], [3.437, 1.319, 22.974], [7.215, 1.321, 21.588], [1.818, 6.852, 18.042], [0.854, 10.069, 21.872], [6.105, 6.57, 21.876], [4.613, 8.37, 19.229], [9.602, 8.23, 19.228], [9.941, 1.325, 21.389], [1.969, 4.821, 21.587], [9.981, 10.073, 23.34], [9.979, 3.073, 23.341], [8.471, 3.152, 19.501], [9.982, 6.57, 23.347], [8.697, 7.918, 17.428], [6.074, 1.317, 17.726], [5.292, 0.267, 13.558], [9.707, 4.863, 19.324], [7.219, 4.822, 21.586], [5.933, 4.849, 17.76], [3.314, 4.262, 17.42], [4.819, 5.072, 14.766], [4.691, 1.32, 21.391], [7.542, 6.57, 23.404], [4.732, 10.071, 23.349], [3.326, 10.064, 19.353], [4.455, 4.723, 19.226], [8.686, 1.321, 22.973], [5.788, 10.042, 19.776], [4.732, 6.568, 23.345], [8.691, 8.32, 22.975], [1.974, 8.32, 21.585], [3.437, 4.818, 22.975], [7.538, 3.072, 23.402], [7.222, 8.319, 21.587], [6.101, 3.072, 21.875], [7.54, 10.069, 23.402], [9.629, 1.437, 19.263], [6.808, 6.733, 15.765], [6.102, 10.069, 21.876], [0.491, 3.097, 19.767], [8.512, 4.831, 17.46], [0.852, 3.071, 21.872], [5.848, 3.048, 19.629], [8.689, 4.821, 22.975], [1.966, 1.32, 21.585], [1.912, 2.925, 18.255], [0.854, 6.571, 21.876], [0.783, 2.734, 16.276], [7.121, 6.578, 17.95], [4.696, 8.326, 21.394], [4.728, 3.07, 23.344], [3.27, 8.304, 17.508], [8.935, 1.914, 17.272], [10.993, 6.898, 13.221], [8.798, 1.85, 12.883], [9.126, 3.247, 14.896], [8.293, 8.547, 15.302], [3.545, 3.386, 15.259], [7.175, 4.804, 14.59], [2.115, 10.327, 15.65], [4.493, 7.127, 15.797], [0.857, 2.318, 12.836], [2.272, 8.344, 13.274], [3.283, 1.476, 17.638], [4.888, 8.53, 14.003], [3.361, 6.456, 19.254], [1.11, 10.406, 13.747], [6.92, 0.644, 12.702], [7.619, 3.931, 12.291], [4.685, 1.266, 15.311], [10.505, 5.009, 15.881]]}, "notes_on_the_results": {"known_limit": "Where our DFT code holds a lanthanide's 4f shell in the core, it uses pslibrary's PAW files with an added f projector. That projector was set by agreement with VASP, so a repeat in VASP isn't wholly independent. "}, "run_times": ["melt and quench of 2 cells with the learned potential PET-MAD, 64 runs (164 atoms): 2,916 to 4,838 s each on 4 vCPUs (AMD EPYC, Intel Xeon).", "r²SCAN relaxation in our DFT code, 128 runs (164 atoms): 154 to 1,115 s each on 16 vCPUs (AMD EPYC, Intel Xeon).", "HSE06 single point in our DFT code, 4 runs (164 atoms): 474 to 1,267 s each on 16 vCPUs (AMD EPYC, Intel Xeon)."]}